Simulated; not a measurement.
{"formula": "MgF2", "space_group": "P4_2/mnm", "property": "point defect", "of": {"defect": "F vacancy"}, "method": {"name": "HSE06 supercell at one k-point, with the atoms held where r²SCAN left them after a search in PBEsol, and corrected for its size", "program": "VASP 6.6.1, with our DFT code for the band gap and the permittivities, and pydefect 0.10.1 for the correction", "known_error": "Seven anion vacancies' levels were 0.5 eV from measured ones on average."}, "notes": ["Charges from +1 to −1 were calculated, in a supercell of 78 atoms whose images lie 9.7 Å apart. There, at one mean-value k-point, away from Γ, VASP relaxed six defect structures with PBEsol, and then, with r²SCAN, the best at each charge that the defect held. A relaxation stops, often at its first step in the second functional, once it is predicted to gain under 4 meV more in the first or 8 meV in the second, and that gain is counted. One that runs out of steps may have up to 50 meV left. The size correction (after Kumagai and Oba) uses a static permittivity of 4.6 to 5.4 by axis.", "The remaining notes are on the crystal's structure and ground state.", "The gap of a halide in r²SCAN is typically 25 to 35% too narrow, by our tests."], "caution": "Some of these results are doubtful; see the notes after them.", "structure": {"cell": {"a": 4.622, "c": 3.046}, "sites": [["Mg", "2a", 0, 0, 0], ["F", "4f", 0.303, 0.303, 0]], "relaxed_in": "r²SCAN", "starting_structure": "a calculated one from the Materials Project"}, "values": {"host_band_gap_eV": 9.47, "stable_charges": [1, 0, -1], "transition_levels": [{"charges": "+1/0", "above_valence_band_eV": 7.06, "below_conduction_band_eV": 2.41}, {"charges": "0/-1", "above_valence_band_eV": 8.21, "below_conduction_band_eV": 1.26}]}, "ground_state": {"method": "r²SCAN", "program": "our DFT code", "energy_above_hull_meV_per_atom": 0, "magnetic_order": "none"}, "notes_on_the_results": {"notes": ["VASP then ran HSE06 on three of the defect's structures and on the perfect cell, with the atoms held. Those are the states that were stable in r²SCAN or might become so, and the hybrid hasn't tested any other charge. The valence-band top is the perfect cell's highest level, moved by r²SCAN's step from its k-point to the true top, and the gap of 9.5 eV is HSE06's by our DFT code.", "As the Fermi level rises through the gap, the defect's charge goes from +1 to 0, then −1. (+1/0) lies 7.06 eV above the valence-band top and 2.41 eV below the conduction-band bottom. (0/−1) lies 8.21 eV above the valence-band top and 1.26 eV below the conduction-band bottom.", "Counting from the valence-band top, the study from r²SCAN's energies, in the same gap, has (+1/0) at 6.97 eV; (0/−1) at 8.30 eV.", "At a charge of +1, its 3 nearest Mg (at first 1.99 Å away) move about 0.25 Å outwards. At a charge of 0, with one unpaired electron and 57% of the atoms' spin on three Mg and one F, its 3 nearest Mg (at first 1.99 Å away) move by under 0.05 Å on average. At a charge of −1, its 3 nearest Mg (at first 1.99 Å away) move about 0.2 Å inwards.", "HSE06 often makes so wide a gap too narrow, by a few tenths of an eV or, in the widest, by over 2 eV, so levels may lie further from one edge or both than is given, and one just inside the true gap may be missed.", "The remaining notes are on the crystal's structure and ground state.", "The crystal's relaxation began in space group Pnnm with 6 atoms in the primitive cell, and ended within 0.03 Å of the higher symmetry of space group P4_2/mnm."]}, "run_times": {"this_property": ["Our DFT code, r²SCAN single point (6 atoms, 128 k-points): 4 s on 4 vCPUs (AMD EPYC).", "Our DFT code, HSE06 single point with band energies (6 atoms, 108 k-points, bands at 2 k-points): 10 s on 16 vCPUs (AMD EPYC).", "Our DFT code, r²SCAN single point with band energies (6 atoms, 490 k-points, bands at 4 k-points): 8 s on 4 vCPUs (AMD EPYC).", "Our DFT code, r²SCAN DFPT Γ-point phonons, permittivity and Born charges with their ground state (6 atoms, 128 k-points, further k-points of its own for the field's response): 13 s on 4 vCPUs (AMD EPYC).", "pydefect, finite-size charge corrections, 7 runs: 1 to 3 s each on 4 vCPUs (AMD EPYC), summing to 14 s.", "Its runs, timed or not, include those on the perfect crystal, and the semilocal search for the defect's structures."]}}